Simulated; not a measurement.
{"formula": "C6H10Cl2N4", "space_group": "P2_1/c", "property": "orbital make-up of the electronic states", "method": {"name": "r²SCAN+rVV10, with Löwdin's projections of the states", "program": "our DFT code", "known_error": "In our tests on 61 crystals, our DFT code and VASP agreed within 0.05 eV on a centre and 1 point on a share nine times in ten, but another choice of orbitals often changes a share by 10 to 60% of itself, and typically moves a centre by 0.1 eV, or by 0.3 for an early metal's d and 0.7 for a metal's p."}, "notes": ["Our DFT code projects the states on free atoms' orbitals, made orthogonal by Löwdin's method, and our own script averages over energy, so counts and shares are approximate.", "A shell's centre is the mean energy of the middle 80% of its filled states, over all its element's atoms, and its marks are the means around their 10% and 90% points. Its count includes its share of the bonds, so a formally empty shell has one too.", "Energies are from the valence-band top, and states are counted down to −12 eV. A shell may have gaps between its marks, so its centre is a mean and needn't be a level. Weight in a distant band can pull a mark far out, and the centre too.", "The shares of the highest filled and the lowest empty state are means over any states that are degenerate with them. Those within 0.3 eV can differ, since a flatter band nearby can outweigh that state.", "The rest of the states lies in shells that aren't named, such as most elements' outer s, or in no orbital, as between the atoms."], "caution": "Some of these results are doubtful; see the notes after them.", "structure": {"cell": {"a": 5.298, "b": 7.274, "c": 11.641, "beta": 108.35}, "sites": [["C", "4e", 0.0135, 0.1461, 0.4201], ["C", "4e", 0.1654, 0.6543, 0.0038], ["C", "4e", 0.1697, 0.5089, 0.927], ["H", "4e", 0.0952, 0.6004, 0.6607], ["H", "4e", 0.1391, 0.2258, 0.7941], ["H", "4e", 0.3032, 0.5154, 0.8731], ["H", "4e", 0.331, 0.5939, 0.569], ["H", "4e", 0.4322, 0.6936, 0.4534], ["N", "4e", 0.0243, 0.2133, 0.8497], ["N", "4e", 0.3193, 0.7014, 0.5106], ["Cl", "4e", 0.3732, 0.1439, 0.1816]], "relaxed_in": "r²SCAN+rVV10", "starting_structure": "a measured one from the Crystallography Open Database"}, "values": {"filled_shells": {"C 2p": {"electrons_per_atom": 2.5, "centre_eV": -5.94, "lower_mark_eV": -10.5, "upper_mark_eV": -1.5}, "H 1s": {"electrons_per_atom": 0.5, "centre_eV": -7.55, "lower_mark_eV": -10.6, "upper_mark_eV": -4.6}, "N 2p": {"electrons_per_atom": 3.9, "centre_eV": -6.35, "lower_mark_eV": -10.3, "upper_mark_eV": -1.2}, "Cl 3p": {"electrons_per_atom": 5.7, "centre_eV": -1.43, "lower_mark_eV": -2.0, "upper_mark_eV": -1.0}}, "shares_within_0.3_eV_of_the_valence_band_top_percent": {"C 2p": 57, "N 2p": 40, "Cl 3p": 1, "the rest": 1}, "shares_within_0.3_eV_of_the_conduction_band_bottom_percent": {"N 2p": 48, "C 2p": 48, "Cl 3p": 1, "the rest": 3}, "shares_of_the_highest_filled_state_percent": {"C 2p": 58, "N 2p": 41, "the rest": 1}, "shares_of_the_lowest_empty_state_percent": {"C 2p": 49, "N 2p": 47, "the rest": 4}}, "ground_state": {"method": "r²SCAN+rVV10", "program": "our DFT code", "energy_above_hull_meV_per_atom": 154, "magnetic_order": "none"}, "notes_on_the_results": {"notes": ["What a shell has below the lowest energy that is counted, as in the 2s bands of N, O and F, is left out, so its count can be short. That limit may run through a band here, so the marks and centres of C 2p, H 1s and N 2p may depend on it.", "The remaining notes are on the crystal's structure and ground state.", "In our tests on crystals of molecules, so narrow a gap in r²SCAN+rVV10 was typically 25 to 40% narrower than HSE06's, which may itself be too narrow."]}, "run_times": {"this_property": ["Our DFT code, r²SCAN+rVV10 single point with density of states (44 atoms, 60 k-points, 440-point k-mesh for the density of states): 55 s on 16 vCPUs (AMD EPYC)."]}}